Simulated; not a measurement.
{"formula": "Rb2AuF4", "space_group": "P4/mmm", "property": "orbital make-up of the electronic states", "method": {"name": "r²SCAN, with Löwdin's projections of the states", "program": "our DFT code", "known_error": "In our tests on 61 crystals, our DFT code and VASP agreed within 0.05 eV on a centre and 1 point on a share nine times in ten, but another choice of orbitals often changes a share by 10 to 60% of itself, and typically moves a centre by 0.1 eV, or by 0.3 for an early metal's d and 0.7 for a metal's p."}, "notes": ["Our DFT code projects the states on free atoms' orbitals, made orthogonal by Löwdin's method, and our own script averages over energy, so counts and shares are approximate.", "A shell's centre is the mean energy of the middle 80% of its filled states, over all its element's atoms, and its marks are the means around their 10% and 90% points. Its count includes its share of the bonds, so a formally empty shell has one too.", "What a shell has below the lowest energy that is counted, as in the 2s bands of N, O and F, is left out, so its count can be short.", "Energies are from the valence-band top, and states are counted down to −12 eV, or −17 for Rb 4p. A shell may have gaps between its marks, so its centre is a mean and needn't be a level. Weight in a distant band can pull a mark far out, and the centre too.", "The shares of the highest filled and the lowest empty state are means over any states that are degenerate with them. Those within 0.3 eV can differ, since a flatter band nearby can outweigh that state.", "The rest of the states lies in shells that aren't named, such as most elements' outer s, or in no orbital, as between the atoms. Most metals' empty p shells aren't projected on, so their neighbours' counts and shares take in part of that weight.", "These states are calculated without spin–orbit coupling, which would split Au 5d and Rb 4p.", "The remaining notes are on the crystal's structure and ground state.", "r²SCAN can choose the wrong magnetic order, or give one to a crystal that really has none."], "caution": "The crystal's structure or ground state is in some doubt; see the notes after the results.", "structure": {"cell": {"a": 6.486, "c": 3.595}, "sites": [["Rb", "2e", 0, 0.5, 0.5], ["Au", "1a", 0, 0, 0], ["F", "4j", 0.2278, 0.2278, 0]], "relaxed_in": "r²SCAN", "starting_structure": "a calculated one from the Alexandria database"}, "values": {"filled_shells": {"Rb 4p": {"electrons_per_atom": 6.0, "centre_eV": -9.6, "lower_mark_eV": -9.9, "upper_mark_eV": -9.3}, "Au 5d": {"electrons_per_atom": 9.1, "centre_eV": -3.44, "lower_mark_eV": -5.8, "upper_mark_eV": -1.5}, "F 2p": {"electrons_per_atom": 5.7, "centre_eV": -3.82, "lower_mark_eV": -5.6, "upper_mark_eV": -2.2}}, "shares_within_0.3_eV_of_the_valence_band_top_percent": {"Au 5d": 49, "F 2p": 49, "the rest": 2}, "shares_within_0.3_eV_of_the_conduction_band_bottom_percent": {"Au 5d": 57, "F 2p": 40, "the rest": 3}, "shares_of_the_highest_filled_state_percent": {"F 2p": 49, "Au 5d": 49, "the rest": 2}, "shares_of_the_lowest_empty_state_percent": {"Au 5d": 57, "F 2p": 40, "the rest": 3}}, "ground_state": {"method": "r²SCAN", "program": "our DFT code", "energy_above_hull_meV_per_atom": 49, "magnetic_order": "antiferromagnetic"}, "notes_on_the_results": {"notes": ["The highest energy at which Rb 4p holds most of the states is −9.11 eV, and the next band begins 2.45 eV above that.", "The remaining notes are on the crystal's structure and ground state.", "Without a U, the gap in r²SCAN of a compound with moments on an open d shell can be several times too narrow."]}, "run_times": {"this_property": ["Our DFT code, r²SCAN single point with density of states (14 atoms, 5×5×5 k-mesh, 10×10×10 k-mesh for the density of states, spin-polarised): 32 s on 16 vCPUs (Intel Xeon)."]}}